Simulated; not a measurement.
{"material": "amorphous Y₂O₃", "defect": "Pd in place of Y", "method": "These results are calculated by density functional theory, in the hybrid HSE06 unless a key names another functional. The film is modelled by 6 periodic cells, with no surface, which were chosen from 12 for a low energy and a wide gap. First the learned potential PET-MAD-S 1.6 quenched them from the melt at about 600 K/ps, with springs to keep hot anions from pairing. r²SCAN then aged each by keeping whichever of over 100 local disturbances lowered it, and r²SCAN+rVV10 relaxed it to zero stress. Plain r²SCAN then relaxed its atoms once more. Each site is a random Y atom of a cell. The film only relaxes about the defect, and isn't melted or annealed with it, so an impurity that was there during growth may be bonded otherwise. Our plane-wave PAW DFT code relaxed each charge at fixed volume and spin, first in r²SCAN (500 eV) from distorted starts and from the neighbouring charges' structures, and then in HSE06 (450 eV) from the best of those, at the k-point (¼, ¼, ¼), with Γ too for the band edges. Spin–orbit coupling and zero-point motion are left out. Charged cells have Kumagai and Oba's correction, and vertical levels that of Gake et al., both in our own code, with the film's dielectric constants from perturbation theory in r²SCAN, at Γ in one to three of its cells.", "known_error": "In our tests, mostly on vacancies, H and main-group guests in oxides and nitrides, a site's thermodynamic level in HSE06 moved by 0.05 eV in VASP at the same structures (root mean square), by 0.2 in a cell four times as large, and by 0.2 with 60% more starts, which moved a mean of six sites by 0.1. Most hardly moved, and a few by 1 eV or more. Those starts moved HSE06's vertical levels by 0.4 eV, and formation energies in both HSE06 and r²SCAN by 0.2, apart from two sites in Si₃N₄. Where we compared them, HSE06's gaps of such cells lay from about 1.5 eV under measured ones (SiO₂ and AlN) to about 1 over (Nb₂O₅), so whether a level near an edge is in a real film's gap isn't settled.", "check_against_measurements": "In HSE06, eleven vertical levels in amorphous oxides were 0.9 eV from measured absorption, photoemission and detrapping energies (root mean square), which misses our bar of 0.6, though an absorption also has the attraction that these leave out. The error in a change was 1.2 eV, against 2.1 for predicting none. HSE06's thermodynamic levels in two silicate glasses failed against redox potentials in melts: under 80% of pairs were in order, and changes were worse than predicting none. A melt compensates each charge and these cells don't, and the errors follow the defect's charge, by about 1 eV for each unit.", "definitions": "A level is the Fermi level at which two relaxed charges are equal in energy, whatever barrier lies between them. A vertical level keeps the atoms of its first charge, and has no attraction between electron and hole. Each method's edges are its own highest filled and lowest empty levels of the same cell with nothing added. They can be tail states, and they and the film's own traps can lie on the miscoordinated atoms that a fast quench leaves. U is the level at which a charge gains an electron less that at which it loses one. It is given only at sites where every carrier is on or beside the defect, and the spin on the Pd changes in both steps with no bond between anions made or broken, so its mean needn't be the difference of the mean levels. A carrier counts as spread if under about half of it lies in a sphere of 15 atoms' volume. So small a cell can't hold a shallow, hydrogen-like state. A state with no unpaired electron is spin-restricted. Each method has its own state of each charge, which is the lowest that it found, except that one with a spread carrier has to be 0.7 eV lower to count, and one with a carrier trapped elsewhere 0.5 eV. Charges that weren't tried can be lower, as the film itself can trap further carriers. A bond is any contact within 0.45 Å of the covalent radii's sum that no third atom bridges at over 80°. Formation energies have the Fermi level at the method's own valence edge, and exchange atoms with fcc Pd and hcp Y. They leave out what the glass itself gained, where undoing the defect shows a gain. If the Pd held all the change, its formal valence would be the charge plus 3. An atom's spin or share is that in its Voronoi cell.", "charges_tried": ["+1", "0", "−1", "−2", "−3"], "site": "5 of 6", "place_angstrom": [5.78, 7.0, 2.2], "bonds_of_the_Y_that_was_there_in_r2scan": "O at 2.16, O at 2.16, O at 2.20, O at 2.26, O at 2.35, O at 2.36 Å", "the_host_cells_atoms_by_number_of_bonds_in_r2scan": {"O": {"3": 5, "4": 52, "5": 5, "6": 1}, "Y": {"5": 7, "6": 26, "7": 9}}, "structure_before_relaxing_made_from_the_r2scan_host": {"lattice_angstrom": [[11.606, -0.071, -0.115], [-0.07, 11.748, 0.019], [-0.113, 0.019, 11.492]], "positions_angstrom": {"O1": [10.02, 11.46, 0.29], "O2": [5.83, 6.68, 4.53], "O3": [5.12, 6.99, 0.14], "O4": [5.86, 2.16, 5.34], "O5": [7.75, 8.79, 0.05], "O6": [5.95, 8.96, 6.65], "O7": [10.16, 11.5, 8.87], "O8": [7.33, 9.49, 8.81], "O9": [3.07, 3.75, 8.38], "O10": [5.1, 6.6, 9.06], "O11": [9.35, 2.87, 2.49], "O12": [8.07, 8.99, 4.51], "O13": [7.64, 5.45, 11.16], "O14": [9.3, 3.18, 8.11], "O15": [1.24, 4.76, 2.59], "O16": [7.51, 0.63, 9.1], "O17": [7.93, 6.79, 2.24], "O18": [1.16, 11.25, 11.47], "O19": [6.03, 9.17, 2.44], "O20": [0.23, 3.73, 6.17], "O21": [3.71, 4.1, 11.32], "O22": [0.75, 6.33, 7.71], "O23": [4.55, 1.02, 8.85], "O24": [3.56, 6.6, 2.32], "O25": [1.36, 7.39, 4.32], "O26": [1.28, 2.33, 0.4], "O27": [5.48, 4.69, 6.63], "O28": [10.47, 6.17, 4.54], "O29": [8.05, 6.95, 6.63], "O30": [3.5, 7.1, 6.79], "O31": [1.9, 6.81, 10.3], "O32": [2.93, 2.12, 5.91], "O33": [4.46, 9.83, 8.83], "O34": [0.55, 2.98, 9.22], "O35": [1.55, 0.53, 8.9], "O36": [5.76, 4.65, 2.21], "O37": [11.71, 2.28, 3.41], "O38": [7.71, 11.38, 6.36], "O39": [3.32, 11.13, 2.91], "O40": [9.93, 2.49, 11.21], "O41": [8.01, 4.54, 4.17], "O42": [1.34, 8.44, 1.75], "O43": [7.36, 2.76, 0.34], "O44": [10.38, 8.77, 10.64], "O45": [3.64, 4.59, 4.29], "O46": [10.52, 8.72, 7.36], "O47": [6.99, 11.58, 0.38], "O48": [9.33, 1.84, 5.33], "O49": [1.23, 9.65, 5.9], "O50": [4.47, 11.13, 6.07], "O51": [4.02, 9.57, 11.51], "O52": [10.23, 5.37, 1.35], "O53": [5.89, 11.7, 3.49], "O54": [3.1, 2.28, 2.96], "O55": [11.45, 0.51, 6.31], "O56": [3.75, 8.88, 4.64], "O57": [10.14, 8.36, 1.98], "O58": [1.7, 9.36, 8.74], "O59": [6.21, 3.4, 9.33], "O60": [-1.37, 5.92, 9.82], "O61": [0.49, 11.15, 2.89], "O62": [3.98, 0.79, 0.1], "O63": [8.89, 11.62, 3.09], "Y64": [11.05, 4.48, 8.16], "Y65": [1.29, 2.04, 7.31], "Y66": [5.9, 6.76, 6.98], "Y67": [10.87, 0.44, 4.15], "Y68": [3.0, 7.7, 0.5], "Y69": [3.5, 4.34, 1.99], "Y70": [5.75, 9.66, 4.62], "Y71": [9.14, 1.1, 7.5], "Y72": [5.92, 11.11, 7.82], "Y73": [2.93, 10.94, 10.0], "Y74": [8.73, 1.19, 1.16], "Y75": [2.66, 2.59, 10.25], "Y76": [5.09, 10.95, 1.5], "Y77": [8.31, 9.07, 6.86], "Y78": [11.31, 3.44, 1.38], "Y79": [1.81, 3.44, 4.46], "Y80": [5.71, 8.55, 10.22], "Y81": [5.97, 1.46, 10.52], "Y82": [1.9, 9.57, 3.72], "Y83": [8.55, 10.51, 10.28], "Y84": [10.03, 3.69, 4.56], "Y85": [9.22, 7.06, 0.11], "Y86": [4.16, 0.9, 4.5], "Y87": [3.44, 6.72, 4.57], "Y88": [11.41, 0.99, 10.36], "Y89": [11.44, 9.84, 0.88], "Y90": [5.53, 5.09, 10.64], "Y91": [0.03, 6.72, 2.7], "Y92": [8.31, 6.74, 4.47], "Y93": [8.25, 9.46, 2.32], "Y94": [2.88, 5.96, 8.52], "Y95": [5.84, 4.29, 4.56], "Y96": [0.21, 10.6, 7.73], "Y97": [4.86, 2.85, 7.46], "Y98": [8.44, 3.7, 10.05], "Y99": [0.1, 7.53, 6.05], "Y100": [7.98, 4.49, 1.81], "Y101": [2.11, 0.73, 1.7], "Y102": [7.55, 0.89, 4.58], "Y103": [3.33, 9.3, 6.91], "Y104": [0.04, 7.68, 9.42], "Pd105": [5.78, 7.0, 2.2]}}, "gap_in_hse06_ev": 5.01, "gap_in_r2scan_ev": 3.98, "levels": [{"charges": "+1/0", "above_valence_edge_in_hse06_ev": 2.27, "below_conduction_edge_in_hse06_ev": 2.74, "above_valence_edge_in_r2scan_ev": 1.69}, {"charges": "0/−1", "above_valence_edge_in_hse06_ev": 2.36, "below_conduction_edge_in_hse06_ev": 2.65, "above_valence_edge_in_r2scan_ev": 1.82}, {"charges": "−1/−2", "above_valence_edge_in_hse06_ev": 3.08, "below_conduction_edge_in_hse06_ev": 1.93, "above_valence_edge_in_r2scan_ev": 2.32}, {"charges": "−2/−3", "above_valence_edge_in_hse06_ev": 3.38, "below_conduction_edge_in_hse06_ev": 1.63, "above_valence_edge_in_r2scan_ev": 2.5}], "vertical_levels": [{"from_charge": "+1", "to_charge": "0", "above_valence_edge_in_hse06_ev": 3.76, "below_conduction_edge_in_hse06_ev": 1.25}, {"from_charge": "0", "to_charge": "+1", "above_valence_edge_in_hse06_ev": 0.83, "below_conduction_edge_in_hse06_ev": 4.18}, {"from_charge": "0", "to_charge": "−1", "above_valence_edge_in_hse06_ev": 4.15, "below_conduction_edge_in_hse06_ev": 0.86}, {"from_charge": "−1", "to_charge": "0", "above_valence_edge_in_hse06_ev": 0.48, "below_conduction_edge_in_hse06_ev": 4.53}, {"from_charge": "−1", "to_charge": "−2", "above_valence_edge_in_hse06_ev": 5.02, "below_conduction_edge_in_hse06_ev": -0.01, "notes_on_hse06": ["Here it lies within the conduction band."]}, {"from_charge": "−2", "to_charge": "−1", "above_valence_edge_in_hse06_ev": 1.55, "below_conduction_edge_in_hse06_ev": 3.46}, {"from_charge": "−2", "to_charge": "−3", "above_valence_edge_in_hse06_ev": 4.97, "below_conduction_edge_in_hse06_ev": 0.04}, {"from_charge": "−3", "to_charge": "−2", "above_valence_edge_in_hse06_ev": 1.74, "below_conduction_edge_in_hse06_ev": 3.27}], "u_by_charge_in_hse06_ev": {"0": 0.09, "−1": 0.72, "−2": 0.3}, "states_in_hse06": [{"charge": "+1", "unpaired_electrons": 0, "carriers": "on or beside the defect", "lowest_of_the_charges_tried_at_fermi_levels": "below 2.27 eV", "formation_energy_in_r2scan_ev": 6.43, "correction_included_in_hse06_ev": 0.09, "bonds_of_the_added_Pd": "O at 1.97, O at 2.00, O at 2.02, O at 2.04, O at 2.04, O at 2.10 Å", "unpaired_electrons_tried_in_either_method": [0, 2, 4], "starts": {"HSE06": 1, "r²SCAN": 10}, "largest_force_ev_per_angstrom": 0.037, "relaxed_positions_of_atoms_that_moved_over_0.15_angstrom": {"O2": [5.84, 6.68, 4.36], "O3": [5.32, 7.01, 0.35], "O10": [5.15, 6.6, 9.23], "O13": [7.75, 5.35, 11.09], "O17": [7.71, 6.9, 2.2], "O19": [5.85, 8.89, 2.39], "O24": [3.71, 6.64, 2.35], "O31": [2.02, 6.94, 10.33], "O36": [5.73, 4.84, 2.07], "O53": [5.9, 11.5, 3.5], "O60": [-1.22, 6.08, 9.84], "Y66": [5.92, 6.73, 7.14], "Y70": [5.72, 9.51, 4.59], "Y85": [9.31, 7.03, -0.04], "Y90": [5.57, 5.07, 10.82], "Y93": [8.14, 9.28, 2.21], "Y98": [8.33, 3.51, 10.02], "Y104": [0.16, 7.78, 9.42], "Pd105": [5.71, 6.86, 2.28]}}, {"charge": "0", "unpaired_electrons": 1, "carriers": "on or beside the defect", "lowest_of_the_charges_tried_at_fermi_levels": "above 2.27 eV and below 2.36 eV", "formation_energy_in_r2scan_ev": 8.12, "bonds_of_the_added_Pd": "O at 2.02, O at 2.02, O at 2.03, O at 2.17, O at 2.29, O at 2.33 Å", "atoms_with_most_spin": [{"atom": "Pd105", "spin": 0.61}, {"atom": "O36", "spin": 0.16, "from_the_added_atom_angstrom": 2.3, "bonds": "Y at 2.25, Y at 2.26, Pd at 2.33, Y at 2.39, Y at 2.95 Å"}, {"atom": "O19", "spin": 0.14, "from_the_added_atom_angstrom": 2.3, "bonds": "Y at 2.19, Y at 2.21, Y at 2.24, Pd at 2.29 Å"}], "unpaired_electrons_tried_in_either_method": [1, 3], "starts": {"HSE06": 1, "r²SCAN": 16}, "largest_force_ev_per_angstrom": 0.033, "relaxed_positions_of_atoms_that_moved_over_0.15_angstrom": {"O3": [5.31, 7.0, 0.32], "O17": [7.73, 6.88, 2.21], "O31": [2.03, 6.94, 10.32], "O36": [5.74, 4.5, 2.17], "O60": [-1.22, 6.06, 9.84], "Y85": [9.32, 7.01, -0.02], "Y93": [8.13, 9.26, 2.2], "Y98": [8.34, 3.52, 10.03], "Y104": [0.17, 7.77, 9.42], "Pd105": [5.71, 6.83, 2.3]}}, {"charge": "−1", "unpaired_electrons": 0, "carriers": "on or beside the defect", "lowest_of_the_charges_tried_at_fermi_levels": "above 2.36 eV and below 3.08 eV", "formation_energy_in_r2scan_ev": 9.95, "correction_included_in_hse06_ev": 0.1, "bonds_of_the_added_Pd": "O at 2.01, O at 2.03, O at 2.06, O at 2.15 Å", "other_minima": [{"uncorrected_energy_over_this_in_hse06_ev": 0.31, "unpaired_electrons": 0}, {"uncorrected_energy_over_this_in_hse06_ev": 0.36, "unpaired_electrons": 2}], "unpaired_electrons_tried_in_either_method": [0, 2], "starts": {"HSE06": 3, "r²SCAN": 22}, "largest_force_ev_per_angstrom": 0.031, "relaxed_positions_of_atoms_that_moved_over_0.15_angstrom": {"O2": [5.86, 6.6, 4.34], "O3": [5.23, 6.84, 0.25], "O4": [5.91, 2.19, 5.59], "O9": [3.61, 4.22, 8.92], "O10": [5.1, 6.87, 9.11], "O11": [9.51, 2.95, 2.44], "O12": [7.98, 9.11, 4.44], "O14": [9.52, 3.04, 8.16], "O15": [0.5, 4.67, 3.22], "O17": [7.68, 6.75, 2.11], "O19": [5.99, 9.37, 2.38], "O20": [0.27, 3.57, 6.13], "O21": [4.39, 3.58, 11.49], "O23": [4.42, 1.34, 8.96], "O24": [3.63, 6.25, 2.25], "O27": [5.61, 4.84, 6.75], "O28": [10.39, 6.41, 4.61], "O29": [7.96, 7.06, 6.49], "O31": [1.91, 6.75, 10.46], "O34": [0.9, 2.9, 9.07], "O35": [1.49, 0.3, 8.86], "O36": [6.1, 3.49, 2.69], "O37": [12.02, 1.9, 3.19], "O39": [3.21, 11.21, 2.99], "O40": [10.09, 2.47, 11.19], "O41": [8.16, 4.67, 4.17], "O43": [7.57, 2.79, 0.25], "O44": [10.42, 8.6, 10.7], "O45": [3.76, 4.51, 4.34], "O55": [11.33, 0.33, 6.3], "O57": [9.98, 8.35, 2.02], "O58": [1.68, 9.15, 8.74], "O59": [6.49, 3.41, 9.24], "O60": [-1.31, 5.67, 9.72], "O61": [0.35, 10.95, 2.95], "Y64": [11.25, 4.32, 8.09], "Y65": [1.25, 1.77, 7.23], "Y66": [5.89, 6.92, 7.04], "Y68": [3.07, 7.61, 0.64], "Y69": [4.15, 3.97, 2.1], "Y73": [2.87, 10.86, 10.11], "Y75": [2.88, 2.56, 10.3], "Y76": [4.98, 11.07, 1.54], "Y80": [5.71, 8.62, 10.36], "Y81": [6.0, 1.59, 10.58], "Y83": [8.47, 10.62, 10.22], "Y84": [10.16, 3.85, 4.44], "Y85": [9.07, 7.1, 0.2], "Y90": [5.54, 5.08, 10.38], "Y91": [-0.12, 6.78, 2.79], "Y92": [8.22, 6.9, 4.31], "Y93": [8.1, 9.64, 2.21], "Y94": [2.92, 6.21, 8.58], "Y95": [6.05, 4.31, 4.74], "Y96": [0.17, 10.45, 7.8], "Y97": [4.97, 3.0, 7.59], "Y98": [8.62, 3.8, 10.03], "Y101": [1.87, 0.78, 1.9], "Y104": [0.0, 7.48, 9.51], "Pd105": [5.65, 6.65, 2.21]}}, {"charge": "−2", "unpaired_electrons": 1, "carriers": "on or beside the defect", "lowest_of_the_charges_tried_at_fermi_levels": "above 3.08 eV and below 3.38 eV", "formation_energy_in_r2scan_ev": 12.27, "correction_included_in_hse06_ev": 0.36, "bonds_of_the_added_Pd": "O at 2.06, O at 2.12, O at 2.31, Y at 3.09 Å", "atoms_with_most_spin": [{"atom": "Pd105", "spin": 0.73}], "other_minima": [{"uncorrected_energy_over_this_in_hse06_ev": 0.09, "unpaired_electrons": 1}], "unpaired_electrons_tried_in_either_method": [1, 3], "starts": {"HSE06": 2, "r²SCAN": 21}, "largest_force_ev_per_angstrom": 0.024, "relaxed_positions_of_atoms_that_moved_over_0.15_angstrom": {"O2": [5.84, 6.71, 4.73], "O3": [4.54, 5.86, 0.65], "O5": [7.7, 8.96, 0.05], "O9": [3.61, 4.05, 8.93], "O10": [5.09, 6.75, 9.22], "O12": [8.01, 9.13, 4.52], "O13": [7.55, 5.53, 11.06], "O14": [9.51, 3.02, 8.16], "O15": [0.16, 4.56, 3.48], "O17": [7.69, 6.71, 2.15], "O20": [0.29, 3.46, 6.13], "O21": [4.52, 3.12, 11.34], "O22": [0.78, 6.2, 7.62], "O23": [4.68, 1.26, 8.79], "O24": [1.79, 5.22, 1.45], "O25": [1.48, 7.27, 4.33], "O26": [1.51, 2.25, 0.31], "O27": [5.03, 4.91, 6.55], "O28": [10.32, 6.48, 4.59], "O30": [3.52, 7.24, 6.85], "O31": [1.77, 6.74, 10.21], "O34": [0.9, 2.81, 9.02], "O35": [1.67, 0.29, 8.89], "O36": [5.92, 3.82, 2.47], "O37": [12.09, 1.86, 3.09], "O40": [10.2, 2.53, 11.21], "O43": [7.63, 2.82, 0.19], "O44": [10.38, 8.58, 10.69], "O45": [3.6, 4.73, 3.92], "O47": [7.03, 11.7, 0.52], "O51": [4.01, 9.14, 11.62], "O52": [10.24, 5.47, 1.18], "O55": [11.4, 0.31, 6.28], "O57": [9.96, 8.4, 2.04], "O58": [1.67, 9.18, 8.73], "O59": [6.57, 3.5, 9.1], "O60": [-1.35, 5.62, 9.6], "O61": [0.38, 10.9, 2.97], "O62": [4.06, 0.38, -0.09], "Y64": [11.27, 4.25, 8.03], "Y65": [1.33, 1.73, 7.17], "Y68": [2.69, 7.03, 0.63], "Y69": [3.88, 3.99, 1.75], "Y73": [2.77, 10.53, 10.23], "Y74": [8.91, 1.32, 1.13], "Y75": [2.94, 2.25, 10.14], "Y78": [11.57, 3.66, 1.27], "Y84": [10.03, 3.84, 4.48], "Y85": [9.01, 7.14, 0.3], "Y87": [3.6, 6.71, 4.77], "Y90": [5.51, 4.9, 10.44], "Y92": [8.12, 6.88, 4.33], "Y93": [8.18, 9.71, 2.3], "Y96": [0.19, 10.45, 7.79], "Y97": [5.06, 3.02, 7.53], "Y98": [8.69, 3.88, 10.03], "Y101": [1.89, 0.72, 1.89], "Y104": [-0.15, 7.45, 9.38], "Pd105": [5.58, 7.44, 1.6]}}, {"charge": "−3", "unpaired_electrons": 0, "carriers": "on or beside the defect", "lowest_of_the_charges_tried_at_fermi_levels": "above 3.38 eV", "formation_energy_in_r2scan_ev": 14.77, "correction_included_in_hse06_ev": 0.69, "bonds_of_the_added_Pd": "O at 2.10, O at 2.15, Y at 3.08, Y at 3.15 Å", "other_minima": [{"uncorrected_energy_over_this_in_hse06_ev": 0.26, "unpaired_electrons": 0}], "unpaired_electrons_tried_in_either_method": [0, 2], "starts": {"HSE06": 2, "r²SCAN": 18}, "largest_force_ev_per_angstrom": 0.016, "relaxed_positions_of_atoms_that_moved_over_0.15_angstrom": {"O3": [5.29, 6.93, 0.39], "O4": [5.82, 2.15, 5.67], "O9": [2.85, 3.61, 8.53], "O10": [5.14, 6.75, 9.12], "O11": [9.45, 3.04, 2.32], "O13": [7.72, 5.39, 11.3], "O14": [8.72, 3.32, 7.78], "O15": [0.26, 4.66, 3.2], "O17": [9.21, 6.02, 2.42], "O19": [6.09, 9.37, 2.35], "O20": [0.25, 3.59, 6.0], "O21": [4.11, 3.93, 11.45], "O22": [0.7, 6.14, 7.94], "O24": [2.86, 6.04, 2.21], "O27": [5.08, 4.82, 6.87], "O28": [10.29, 5.92, 5.42], "O29": [7.88, 7.01, 6.64], "O30": [3.32, 7.14, 6.68], "O31": [2.25, 6.61, 10.32], "O34": [-0.51, 2.54, 8.6], "O35": [1.72, 0.91, 9.19], "O36": [5.92, 3.36, 2.82], "O37": [11.94, 1.89, 3.1], "O39": [3.19, 11.24, 2.95], "O41": [7.96, 4.49, 4.33], "O44": [10.61, 8.34, 10.68], "O46": [10.41, 8.82, 6.89], "O48": [9.44, 1.9, 5.2], "O52": [11.34, 5.72, 0.48], "O56": [3.75, 8.81, 4.44], "O57": [10.05, 8.49, 1.97], "O58": [1.87, 9.69, 8.6], "O60": [-1.61, 5.38, 9.55], "O61": [0.34, 10.96, 2.91], "O62": [4.13, 0.8, 0.04], "O63": [8.83, 11.78, 3.09], "Y64": [10.51, 4.51, 7.49], "Y66": [5.79, 6.87, 6.98], "Y68": [3.15, 7.49, 0.65], "Y69": [4.02, 4.1, 2.11], "Y71": [9.36, 1.26, 7.47], "Y75": [2.89, 2.45, 10.45], "Y78": [11.34, 3.6, 1.17], "Y80": [5.73, 8.61, 10.35], "Y84": [10.1, 3.87, 4.31], "Y85": [9.17, 7.08, 0.37], "Y87": [3.41, 6.67, 4.33], "Y89": [11.47, 9.74, 0.76], "Y90": [5.63, 5.2, 10.61], "Y93": [8.19, 9.74, 2.24], "Y94": [2.91, 5.85, 8.38], "Y95": [5.84, 4.27, 4.83], "Y96": [0.13, 10.45, 7.66], "Y99": [0.23, 7.45, 6.22], "Y100": [7.7, 4.34, 1.95], "Y101": [1.79, 0.78, 1.89], "Y102": [7.51, 1.06, 4.64], "Y104": [0.05, 6.68, 10.09], "Pd105": [5.77, 6.7, 2.43]}}]}